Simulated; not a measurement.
{"material": "Ba(110) on C(0001) (graphite structure)", "family": "metal films on covalent crystals", "design": {"metal": "Ba(110)", "substrate": "graphite(0001)"}, "interface": "Ba(110) on C(0001) (graphite structure)", "metal_structure": "bcc", "model": "A clean film on a clean face, at 0 K. It is strained to a common cell with at least six of its atoms to a layer, and never to a smaller one or a multiple of that, even where the two lattices match, so it usually meets the face at many different sites. The work of adhesion is the work to part them, or twice the metal's surface energy if that is less. The contact angle follows from it by the Young–Dupré equation.", "method": "r²SCAN+rVV10 with PAW at 450 eV, in the DFT code. The learned potential PET-MAD searched for the face's reconstruction and the film's placing, and DFT relaxed the lowest that it found, with the ceramic's lower half held and the film's outer layers rigid. There is no dipole correction. The ceramic's surface energy is for a slab 50 Å thick, with four times the layers of the one under the film and all its atoms free, by r²SCAN+rVV10, with its own PAW datasets and a smooth cutoff centred on 450 eV, with a dipole correction and 0.05 eV of smearing. A slab half as thick gives the same within 1%. Each material's crystal, the ceramic's surface energy, the metal's and an insulator's band edges were calculated once beforehand, and aren't among this design's timed runs. The crystals and edges are from the DFT code, and a surface energy whose method isn't given above is from the DFT code.", "check_against_measurements": {"summary": "This method failed its check. The work of adhesion was compared with published wetting, mostly read at second hand. Nearly all is of liquid drops, whose works were divided by 0.78, the median ratio of the liquids' measured tensions to the calculated surface energies. On 27 pairs, changes were 0.65 J/m² off, where 0.45 was allowed and predicting none gives 0.61, and the values were 0.7 J/m² too high on average, perhaps because the measured faces were oxidised. Changes of metal on one crystal were 0.44 off, against 0.70, and changes of crystal 0.92, against 0.36. The angle was not scored, and the height and the barrier are unchecked. Only six of the listed crystals were compared, and no film of Sb, Bi or a compound.", "properties": {}}, "caution": "Some of these results are doubtful; see the notes after them.", "work_of_adhesion_J_per_m2": 0.8, "work_to_part_J_per_m2": 0.96, "work_to_part_before_sides_relax_J_per_m2": 1.03, "work_to_part_by_PET_MAD_J_per_m2": 0.48, "given_back_as_sides_relax_J_per_m2": {"film": 0.04, "ceramic": 0.03}, "contact_angle_degrees": 0, "metal_surface_energy_J_per_m2": 0.4, "ceramic_surface_energy_mean_of_both_faces_J_per_m2": 0.22, "first_layer_above_highest_ceramic_atom_angstrom": 2.66, "first_layer_to_nearest_ceramic_atom": {"Ba–C": {"least_angstrom": 2.89, "mean_angstrom": 2.91, "film_atoms": 6, "film_atoms_near_the_least": 6, "near_means_within_angstrom": 0.35}}, "in_the_top_angstrom_of_a_cell_of_the_bare_face": "2 C", "area_angstrom2": 104.4, "film_principal_strains": [0.0005, -0.0197], "angle_as_laid_between_film_shortest_in_plane_bond_and_face_shortest_repeat_degrees": 4.7, "k_mesh": [5, 1, 1], "structure_relaxed_by_PET_MAD": {"cell_angstrom": [[-4.91, 0.0, 0.0], [0.0, -21.262, 0.0], [0.0, 0.0, 35.383]], "elements": ["C", "C", "C", "C", "C", "C", "C", "C", "C", "C", "C", "C", "C", "C", "C", "C", "C", "C", "C", "C", "C", "C", "C", "C", "C", "C", "C", "C", "C", "C", "C", "C", "C", "C", "C", "C", "C", "C", "C", "C", "C", "C", "C", "C", "C", "C", "C", "C", "C", "C", "C", "C", "C", "C", "C", "C", "C", "C", "C", "C", "C", "C", "C", "C", "C", "C", "C", "C", "C", "C", "C", "C", "C", "C", "C", "C", "C", "C", "C", "C", "C", "C", "C", "C", "C", "C", "C", "C", "C", "C", "C", "C", "C", "C", "C", "C", "C", "C", "C", "C", "C", "C", "C", "C", "C", "C", "C", "C", "C", "C", "C", "C", "C", "C", "C", "C", "C", "C", "C", "C", "C", "C", "C", "C", "C", "C", "C", "C", "C", "C", "C", "C", "C", "C", "C", "C", "C", "C", "C", "C", "C", "C", "C", "C", "C", "C", "C", "C", "C", "C", "C", "C", "C", "C", "C", "C", "C", "C", "C", "C", "Ba", "Ba", "Ba", "Ba", "Ba", "Ba", "Ba", "Ba", "Ba", "Ba", "Ba", "Ba", "Ba", "Ba", "Ba", "Ba", "Ba", "Ba", "Ba", "Ba", "Ba", "Ba", "Ba", "Ba"], "positions_angstrom": [[-3.719, -19.153, 5.5], [-1.264, -19.153, 5.5], [-2.492, -17.026, 5.5], [-3.719, -14.9, 5.5], [-0.037, -17.026, 5.5], [-1.264, -14.9, 5.5], [-2.492, -12.774, 5.5], [-3.719, -10.648, 5.5], [-0.037, -12.774, 5.5], [-1.264, -10.648, 5.5], [-2.492, -8.522, 5.5], [-3.719, -6.396, 5.5], [-0.037, -8.522, 5.5], [-1.264, -6.396, 5.5], [-2.492, -4.269, 5.5], [-3.719, -2.143, 5.5], [-0.037, -4.269, 5.5], [-1.264, -2.143, 5.5], [-2.492, -0.017, 5.5], [-0.037, -0.017, 5.5], [-2.492, -18.444, 5.5], [-0.037, -18.444, 5.5], [-1.264, -16.318, 5.5], [-2.492, -14.192, 5.5], [-3.719, -16.318, 5.5], [-0.037, -14.192, 5.5], [-1.264, -12.065, 5.5], [-2.492, -9.939, 5.5], [-3.719, -12.065, 5.5], [-0.037, -9.939, 5.5], [-1.264, -7.813, 5.5], [-2.492, -5.687, 5.5], [-3.719, -7.813, 5.5], [-0.037, -5.687, 5.5], [-1.264, -3.561, 5.5], [-2.492, -1.434, 5.5], [-3.719, -3.561, 5.5], [-0.037, -1.434, 5.5], [-1.264, -20.57, 5.5], [-3.719, -20.57, 5.5], [-3.683, -19.136, 9.065], [-1.228, -19.136, 9.065], [-2.455, -17.009, 9.065], [-3.683, -14.883, 9.065], [0.0, -17.009, 9.065], [-1.228, -14.883, 9.065], [-2.455, -12.757, 9.065], [-3.683, -10.631, 9.065], [0.0, -12.757, 9.065], [-1.228, -10.631, 9.065], [-2.455, -8.505, 9.065], [-3.683, -6.378, 9.065], [0.0, -8.505, 9.065], [-1.228, -6.378, 9.065], [-2.455, -4.252, 9.065], [-3.683, -2.126, 9.065], [0.0, -4.252, 9.065], [-1.228, -2.126, 9.065], [-2.455, 0.0, 9.065], [0.0, 0.0, 9.065], [-3.683, -17.718, 9.065], [-1.228, -17.718, 9.065], [-2.455, -15.592, 9.065], [-3.683, -13.466, 9.065], [0.0, -15.592, 9.065], [-1.228, -13.466, 9.065], [-2.455, -11.34, 9.065], [-3.683, -9.213, 9.065], [0.0, -11.34, 9.065], [-1.228, -9.213, 9.065], [-2.455, -7.087, 9.065], [-3.683, -4.961, 9.065], [0.0, -7.087, 9.065], [-1.228, -4.961, 9.065], [-2.455, -2.835, 9.065], [-3.683, -0.709, 9.065], [0.0, -2.835, 9.065], [-1.228, -0.709, 9.065], [-2.455, -19.844, 9.065], [0.0, -19.844, 9.065], [-3.668, -19.144, 13.081], [-1.212, -19.144, 13.081], [-2.44, -17.018, 13.081], [-3.668, -14.892, 13.077], [0.015, -17.018, 13.081], [-1.213, -14.892, 13.078], [-2.44, -12.765, 13.076], [-3.668, -10.639, 13.078], [0.015, -12.765, 13.076], [-1.212, -10.639, 13.077], [-2.44, -8.513, 13.079], [-3.667, -6.387, 13.077], [0.015, -8.513, 13.079], [-1.212, -6.387, 13.078], [-2.44, -4.261, 13.074], [-3.667, -2.134, 13.075], [0.015, -4.261, 13.076], [-1.212, -2.134, 13.074], [-2.44, -0.008, 13.078], [0.015, -0.008, 13.077], [-2.44, -18.435, 13.081], [-4.895, -18.435, 13.082], [-1.213, -16.309, 13.08], [-2.44, -14.183, 13.076], [-3.668, -16.309, 13.079], [-4.895, -14.183, 13.076], [-1.212, -12.057, 13.076], [-2.44, -9.93, 13.079], [-3.668, -12.057, 13.076], [-4.895, -9.93, 13.078], [-1.212, -7.804, 13.078], [-2.44, -5.678, 13.077], [-3.667, -7.804, 13.078], [-4.895, -5.678, 13.078], [-1.212, -3.552, 13.074], [-2.44, -1.426, 13.074], [-3.667, -3.552, 13.074], [-4.895, -1.426, 13.074], [-1.212, -20.561, 13.08], [-3.668, -20.562, 13.08], [-3.597, -19.17, 16.593], [-1.141, -19.168, 16.508], [-2.379, -17.042, 16.59], [-3.608, -14.915, 16.491], [-4.833, -17.041, 16.549], [-1.154, -14.916, 16.56], [-2.383, -12.792, 16.482], [-3.605, -10.661, 16.577], [-4.838, -12.789, 16.538], [-1.15, -10.664, 16.579], [-2.372, -8.539, 16.593], [-3.591, -6.41, 16.594], [-4.828, -8.537, 16.509], [-1.136, -6.411, 16.547], [-2.362, -4.284, 16.496], [-3.586, -2.161, 16.48], [-4.816, -4.285, 16.563], [-1.132, -2.157, 16.542], [-2.365, -21.292, 16.579], [-4.819, -21.295, 16.58], [-3.605, -17.75, 16.589], [-1.149, -17.753, 16.587], [-2.382, -15.625, 16.546], [-3.609, -13.498, 16.555], [-4.838, -15.623, 16.488], [-1.153, -13.5, 16.488], [-2.378, -11.373, 16.536], [-3.597, -9.246, 16.505], [-4.835, -11.373, 16.579], [-1.143, -9.245, 16.589], [-2.365, -7.119, 16.592], [-3.588, -4.994, 16.553], [-4.82, -7.122, 16.585], [-1.131, -4.992, 16.489], [-2.361, -2.867, 16.553], [-3.591, -0.742, 16.534], [-4.817, -2.868, 16.493], [-1.135, -0.742, 16.58], [-2.372, -19.877, 16.509], [-4.826, -19.875, 16.587], [-1.492, -12.41, 19.174], [-4.189, -8.89, 19.254], [-1.754, -19.517, 19.255], [-3.95, -16.004, 19.182], [-1.98, -26.635, 19.186], [-4.44, -23.04, 19.175], [-4.115, -12.422, 22.752], [-1.726, -8.879, 22.789], [-4.183, -19.508, 22.789], [-1.66, -15.962, 22.754], [-4.247, -26.598, 22.754], [-1.792, -23.055, 22.751], [-1.726, -12.452, 26.341], [-4.181, -8.908, 26.341], [-1.726, -19.539, 26.341], [-4.181, -15.996, 26.341], [-1.726, -26.626, 26.341], [-4.181, -23.083, 26.341], [-4.181, -12.452, 29.883], [-1.726, -8.908, 29.883], [-4.181, -19.539, 29.883], [-1.726, -15.996, 29.883], [-4.181, -26.626, 29.883], [-1.726, -23.083, 29.883]]}, "structure_relaxed_by_DFT": {"cell_angstrom": [[-4.91, 0.0, 0.0], [0.0, -21.262, 0.0], [0.0, 0.0, 35.383]], "elements": ["C", "C", "C", "C", "C", "C", "C", "C", "C", "C", "C", "C", "C", "C", "C", "C", "C", "C", "C", "C", "C", "C", "C", "C", "C", "C", "C", "C", "C", "C", "C", "C", "C", "C", "C", "C", "C", "C", "C", "C", "C", "C", "C", "C", "C", "C", "C", "C", "C", "C", "C", "C", "C", "C", "C", "C", "C", "C", "C", "C", "C", "C", "C", "C", "C", "C", "C", "C", "C", "C", "C", "C", "C", "C", "C", "C", "C", "C", "C", "C", "C", "C", "C", "C", "C", "C", "C", "C", "C", "C", "C", "C", "C", "C", "C", "C", "C", "C", "C", "C", "C", "C", "C", "C", "C", "C", "C", "C", "C", "C", "C", "C", "C", "C", "C", "C", "C", "C", "C", "C", "C", "C", "C", "C", "C", "C", "C", "C", "C", "C", "C", "C", "C", "C", "C", "C", "C", "C", "C", "C", "C", "C", "C", "C", "C", "C", "C", "C", "C", "C", "C", "C", "C", "C", "C", "C", "C", "C", "C", "C", "Ba", "Ba", "Ba", "Ba", "Ba", "Ba", "Ba", "Ba", "Ba", "Ba", "Ba", "Ba", "Ba", "Ba", "Ba", "Ba", "Ba", "Ba", "Ba", "Ba", "Ba", "Ba", "Ba", "Ba"], "positions_angstrom": [[-3.719, -19.153, 5.5], [-1.264, -19.153, 5.5], [-2.492, -17.026, 5.5], [-3.719, -14.9, 5.5], [-0.037, -17.026, 5.5], [-1.264, -14.9, 5.5], [-2.492, -12.774, 5.5], [-3.719, -10.648, 5.5], [-0.037, -12.774, 5.5], [-1.264, -10.648, 5.5], [-2.492, -8.522, 5.5], [-3.719, -6.396, 5.5], [-0.037, -8.522, 5.5], [-1.264, -6.396, 5.5], [-2.492, -4.269, 5.5], [-3.719, -2.143, 5.5], [-0.037, -4.269, 5.5], [-1.264, -2.143, 5.5], [-2.492, -0.017, 5.5], [-0.037, -0.017, 5.5], [-2.492, -18.444, 5.5], [-0.037, -18.444, 5.5], [-1.264, -16.318, 5.5], [-2.492, -14.192, 5.5], [-3.719, -16.318, 5.5], [-0.037, -14.192, 5.5], [-1.264, -12.065, 5.5], [-2.492, -9.939, 5.5], [-3.719, -12.065, 5.5], [-0.037, -9.939, 5.5], [-1.264, -7.813, 5.5], [-2.492, -5.687, 5.5], [-3.719, -7.813, 5.5], [-0.037, -5.687, 5.5], [-1.264, -3.561, 5.5], [-2.492, -1.434, 5.5], [-3.719, -3.561, 5.5], [-0.037, -1.434, 5.5], [-1.264, -20.57, 5.5], [-3.719, -20.57, 5.5], [-3.683, -19.136, 9.065], [-1.228, -19.136, 9.065], [-2.455, -17.009, 9.065], [-3.683, -14.883, 9.065], [0.0, -17.009, 9.065], [-1.228, -14.883, 9.065], [-2.455, -12.757, 9.065], [-3.683, -10.631, 9.065], [0.0, -12.757, 9.065], [-1.228, -10.631, 9.065], [-2.455, -8.505, 9.065], [-3.683, -6.378, 9.065], [0.0, -8.505, 9.065], [-1.228, -6.378, 9.065], [-2.455, -4.252, 9.065], [-3.683, -2.126, 9.065], [0.0, -4.252, 9.065], [-1.228, -2.126, 9.065], [-2.455, 0.0, 9.065], [0.0, 0.0, 9.065], [-3.683, -17.718, 9.065], [-1.228, -17.718, 9.065], [-2.455, -15.592, 9.065], [-3.683, -13.466, 9.065], [0.0, -15.592, 9.065], [-1.228, -13.466, 9.065], [-2.455, -11.34, 9.065], [-3.683, -9.213, 9.065], [0.0, -11.34, 9.065], [-1.228, -9.213, 9.065], [-2.455, -7.087, 9.065], [-3.683, -4.961, 9.065], [0.0, -7.087, 9.065], [-1.228, -4.961, 9.065], [-2.455, -2.835, 9.065], [-3.683, -0.709, 9.065], [0.0, -2.835, 9.065], [-1.228, -0.709, 9.065], [-2.455, -19.844, 9.065], [0.0, -19.844, 9.065], [-3.697, -19.256, 12.484], [-1.242, -19.256, 12.483], [-2.469, -17.13, 12.469], [-3.697, -15.004, 12.451], [-0.014, -17.13, 12.469], [-1.242, -15.004, 12.452], [-2.469, -12.878, 12.451], [-3.697, -10.752, 12.467], [-0.014, -12.878, 12.452], [-1.242, -10.752, 12.466], [-2.469, -8.625, 12.469], [-3.696, -6.499, 12.452], [-0.014, -8.625, 12.468], [-1.241, -6.499, 12.452], [-2.469, -4.373, 12.438], [-3.696, -2.247, 12.447], [-0.014, -4.373, 12.439], [-1.241, -2.247, 12.448], [-2.469, -0.121, 12.474], [-0.014, -0.121, 12.474], [-2.469, -18.549, 12.481], [-4.924, -18.549, 12.481], [-1.242, -16.423, 12.463], [-2.469, -14.297, 12.449], [-3.697, -16.423, 12.462], [-4.924, -14.297, 12.449], [-1.242, -12.171, 12.456], [-2.469, -10.044, 12.471], [-3.697, -12.171, 12.457], [-4.924, -10.044, 12.47], [-1.241, -7.918, 12.464], [-2.469, -5.792, 12.445], [-3.696, -7.918, 12.464], [-4.924, -5.792, 12.447], [-1.241, -3.666, 12.439], [-2.469, -1.54, 12.457], [-3.696, -3.666, 12.438], [-4.924, -1.54, 12.456], [-1.242, -20.675, 12.481], [-3.697, -20.675, 12.482], [-3.64, -19.084, 15.881], [-1.183, -19.083, 15.833], [-2.419, -16.955, 15.835], [-3.646, -14.832, 15.778], [-4.871, -16.957, 15.817], [-1.191, -14.83, 15.826], [-2.418, -12.705, 15.781], [-3.639, -10.579, 15.868], [-4.874, -12.705, 15.808], [-1.185, -10.581, 15.857], [-2.408, -8.454, 15.872], [-3.629, -6.324, 15.83], [-4.864, -8.452, 15.823], [-1.176, -6.326, 15.815], [-2.401, -4.201, 15.778], [-3.63, -2.073, 15.782], [-4.856, -4.198, 15.825], [-1.173, -2.074, 15.808], [-2.408, -21.21, 15.876], [-4.863, -21.212, 15.866], [-3.643, -17.665, 15.843], [-1.187, -17.667, 15.867], [-2.42, -15.542, 15.803], [-3.645, -13.416, 15.827], [-4.873, -15.542, 15.781], [-1.19, -13.415, 15.773], [-2.414, -11.29, 15.831], [-3.635, -9.163, 15.828], [-4.871, -11.292, 15.848], [-1.181, -9.161, 15.87], [-2.404, -7.034, 15.837], [-3.627, -4.911, 15.8], [-4.86, -7.037, 15.86], [-1.174, -4.91, 15.783], [-2.402, -2.784, 15.828], [-3.634, -0.659, 15.838], [-4.857, -2.783, 15.77], [-1.177, -0.66, 15.853], [-2.413, -19.794, 15.837], [-4.867, -19.792, 15.88], [-1.465, -12.407, 18.509], [-4.309, -8.893, 18.628], [-1.718, -19.54, 18.635], [-3.882, -15.999, 18.494], [-2.162, -26.63, 18.494], [-4.58, -23.055, 18.512], [-4.143, -12.436, 22.218], [-1.804, -8.899, 22.259], [-4.218, -19.529, 22.26], [-1.676, -15.991, 22.216], [-4.35, -26.621, 22.214], [-1.883, -23.065, 22.221], [-1.781, -12.419, 25.841], [-4.236, -8.875, 25.841], [-1.781, -19.506, 25.841], [-4.236, -15.962, 25.841], [-1.781, -26.593, 25.841], [-4.236, -23.05, 25.841], [-4.236, -12.419, 29.382], [-1.781, -8.875, 29.382], [-4.236, -19.506, 29.382], [-1.781, -15.962, 29.382], [-4.236, -26.593, 29.382], [-1.781, -23.05, 29.382]]}, "work_of_adhesion_is_capped": "The calculated work to part is larger than the metal's own work of cohesion, so the work of adhesion is the latter. The work to part is the interface's, and a margin of under about 0.1 J/m² doesn't settle which would break first.", "notes_on_the_results": {"warnings": ["The ceramic itself would cleave for less than the work of adhesion, at 0.43 J/m².", "The film lies on a thinner slab than the surface energy is for, and wasn't tried on a thicker one.", "PET-MAD has no long-range dispersion, and widens the gaps between this crystal's layers. The lowest is held 6% too wide. DFT may have stopped before the upper ones closed, so a rise of the whole top layer isn't the film's doing, and the work to part may be a little low."]}, "run_times": ["search of a film's placings with PET-MAD (184 atoms): 194 s on 16 vCPUs (Intel Xeon).", "r²SCAN+rVV10 relaxation of a slab, 5 runs (24 to 184 atoms): 40 to 468 s each on 16 vCPUs (AMD EPYC, Intel Xeon)."]}